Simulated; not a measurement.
{"formula": "YNbO4", "space_group": "C2/m", "property": "refractive index and optical absorption", "method": {"name": "r²SCAN by independent particles, moved to HSE06's gap, without excitons, local fields, phonons or spin–orbit coupling", "program": "dft", "known_error": "In our tests on 54 crystals with direct gaps over 1.2 eV, it missed the refractive index measured below the gap by 3% on average, while Abbe numbers were about a quarter too high, and absorption near the edge was often only half the measured."}, "notes": ["The onsets share the error of HSE06's gap. In our tests on 35 oxides of early transition metals to which it gave over 4 eV, HSE06's gap was always wider than the measured one, mostly an edge of absorption, by 1.0 eV on average.", "Coordinates of k are in the reciprocal axes of the conventional cell.", "The remaining notes are on the crystal's structure and ground state.", "In a wide-gap oxide of Ti, V, Nb, Ta, Mo or W, the gap in r²SCAN is typically 0 to 15% below the measured edge of absorption, by our tests."], "caution": "The crystal's structure or ground state is in some doubt; see the notes after the results.", "structure": {"cell": {"a": 13.476, "b": 3.975, "c": 7.14, "beta": 106.32}, "sites": [["Y", "4i", 0.1956, 0, 0.2866], ["Nb", "4i", 0.0974, 0, 0.7049], ["O", "4i", 0.0486, 0, 0.3682], ["O", "4i", 0.1329, 0, 0.9693], ["O", "4i", 0.2398, 0, 0.6391], ["O", "4i", 0.3778, 0, 0.3107]], "relaxed_in": "r²SCAN", "starting_structure": "a calculated one from the Open Quantum Materials Database"}, "values": {"refractive_index_at_long_wavelengths": 1.96, "electronic_permittivity": 3.84, "refractive_index_at_589_nm": 2.0, "refractive_index_at_589_nm_by_polarisation": {"at 33° from a": 1.95, "at 49° from c": 2.02, "along b": 2.04}, "birefringence_at_long_wavelengths": 0.07, "birefringence_at_589_nm": 0.086, "abbe_number": 31, "onset_of_direct_absorption_at_1_per_μm_eV": 5.44, "onset_above_band_gap_eV": 0.57, "onset_of_direct_absorption_at_10_per_μm_eV": 5.49, "direct_absorption_at_589_nm_per_μm": 0, "efficiency_of_an_ideal_solar_cell_0.5_μm_thick_by_direct_absorption_percent": 0.0}, "ground_state": {"method": "r²SCAN", "program": "dft", "energy_above_hull_meV_per_atom": 116, "magnetic_order": "none"}, "notes_on_the_results": {"notes": ["Every transition is moved up by 1.07 eV, which makes the least direct gap 5.44 eV, as in HSE06. The band gap in HSE06 is 4.87 eV, and without phonons nothing is absorbed between the two.", "The transition across r²SCAN's least direct gap, at the zone-boundary point k = (0, 0, 0.5), is allowed: its Kane energy 2|p|²/m is 1.67 eV, as a mean over polarisations. That is summed over the 2 transitions within about 0.03 eV of the lowest.", "Some polarisation reaches 1 per μm at 5.44 eV, and at 5.56 eV all of them do, a spread of 0.12 eV. The first polarisation lies along b and the last at 46° from a, 90° apart.", "Up to 12 eV, the mean ε₂, smoothed by 0.1 eV, has peaks of 5.8 at 7.1 eV and 5.3 at 10.1 eV.", "The remaining notes are on the crystal's structure and ground state.", "The crystal lies 116 meV per atom above another structure of this formula, a measured one (COD 1530910) in space group C2/c."]}, "run_times": {"this_property": ["HSE06 single point with band energies (12 atoms, 36 k-points, bands at 4 k-points): 12 s on 16 vCPUs (AMD EPYC).", "r²SCAN single point with independent-particle optics (12 atoms, 108 k-points, 107 bands, k·p interpolation between the k-points): 58 s on 4 vCPUs (AMD EPYC).", "r²SCAN single point with independent-particle optics (12 atoms, 108 k-points, 1 k-point for the optics, 43 empty bands): 20 s on 4 vCPUs (AMD EPYC).", "Together these used 8.4 vCPU-minutes."]}}